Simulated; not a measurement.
{"formula": "NiIr2", "space_group": "Immm", "property": "phonon-limited electrical resistivity", "method": {"name": "Harmonic phonons and their coupling to the electrons by linear response in PBEsol, with spin–orbit coupling, and then the Boltzmann equation, whose result our own script scales to the converged plasma energy", "program": "dft", "known_error": "In our tests on 16 heavy metals it gave 0.6 to 1.3 times the measured resistivities, and typically 0.85 times."}, "notes": ["Its metals are perfectly ordered here, and a real alloy of them may not be. The resistivity is the ordered model's. Scattering by disorder is left out, and can far outweigh the phonons', so the disordered alloy's may be many times higher.", "The mesh of phonons stands for a supercell 11 Å wide. The electrons' smearing of 0.4 eV, with which the phonons were calculated, can hide a weak charge-density wave. For the sums over the Fermi surface, the phonons and their coupling were interpolated onto a much denser mesh.", "The resistivity that is given without an axis is the inverse of the conductivity's mean over directions, the mean free path is a mean too, and the plasma energy a root mean square.", "Spin fluctuations are left out, and if they are strong here they would add to the resistivity.", "In our tests on 19 superconductors, which were without spin–orbit coupling, λ in PBEsol missed the value inferred from experiment by a factor of 1.4 on average.", "It's in PBEsol since we don't run r²SCAN's linear response with spin–orbit coupling."], "caution": "Some of these results are doubtful; see the notes after them.", "structure": {"cell": {"a": 2.703, "b": 3.687, "c": 7.849}, "sites": [["Ni", "2a", 0, 0, 0], ["Ir", "4i", 0, 0, 0.3348]], "relaxed_in": "r²SCAN", "starting_structure": "a calculated one, made by putting other elements into a structure from the Materials Project or the Crystallography Open Database and relaxing it with the learned potential PET-OMat"}, "values": {"resistivity_300K_microohm_cm": 12, "resistivity_by_axis_300K_microohm_cm": {"a": 10, "b": 13, "c": 14}, "resistivity_rise_300K_percent_per_K": 0.37, "resistivity_77K_microohm_cm": 1.8, "resistivity_of_8nm_wire_along_best_of_three_axes_300K_microohm_cm": 16, "current_weighted_mean_free_path_300K_nm": 5.4, "drude_lifetime_300K_fs": 12, "electronic_thermal_conductivity_by_wiedemann_franz_300K_W_per_m_K": 59, "plasma_energy_eV": 5.7, "plasma_energy_by_axis_eV": {"a": 6.4, "b": 5.5, "c": 5.2}, "root_mean_square_fermi_speed_1e6_m_per_s": 0.4, "states_of_both_spins_at_fermi_level_per_eV_per_atom": 1.02, "electron_phonon_coupling_lambda": 0.34, "transport_electron_phonon_coupling": 0.35, "phonon_energy_below_which_half_of_the_transport_coupling_lies_meV": 19, "phonon_energy_below_which_half_of_the_resistivity_at_77K_lies_meV": 18}, "ground_state": {"method": "r²SCAN", "program": "dft", "energy_above_hull_meV_per_atom": 7, "magnetic_order": "none"}, "notes_on_the_results": {"notes": ["The values aren't for the structure given, but for the one to which it relaxes again in PBEsol without spin–orbit coupling, where its volume is 1.1% smaller.", "In μΩ cm, the resistivity is 1207 times the transport coupling, λ_tr, over the square of the plasma energy in eV, times 0.95 for how fully 300 K excites the phonons, and times 1.00 for the rest: the current favours the states that scatter least, and the bands change within kT of the Fermi level. The rise with temperature and the value at 77 K are by Ziman's formula, which at 77 K lay 10 to 80% above the full Boltzmann equation in our tests.", "The wire is a square one along a, the best of three directions at right angles, whose walls scatter every electron diffusely. Wires in other directions may differ: in our two tests on cubic metals, they gave up to 7% more in NiAl, and about twice as much in ReO₃.", "The mean free path isn't scaled to the converged plasma energy, and its convergence with the mesh for the Fermi surface wasn't checked. With an eighth of the points on the mesh for the Fermi surface, the resistivity comes out within 1%, and the wire's differs by under 1%. The full mesh's density of states is within 3% of the converged one. The phonons' own mesh wasn't refined. At q = (0, 0.5, 0.5) and q = (0.5, 0.5, 0) in the reciprocal axes of the cell that is given, where a distortion would double the primitive cell, the phonons are merely interpolated, so an instability there could be missed."]}, "run_times": {"this_property": ["PBEsol single point (3 atoms, 240 k-points): 5 s on 4 vCPUs (Intel Xeon).", "PBEsol relaxation (3 atoms, 960 k-points, 5 steps): 8 s on 4 vCPUs (Intel Xeon).", "PBEsol relaxation (3 atoms, 6,000 k-points, 6 steps): 10 s on 16 vCPUs (AMD EPYC).", "PBEsol+SOC DFPT electron–phonon coupling with its ground state, Boltzmann resistivity and Eliashberg equations (3 atoms, 972 k-points, 36-point q-mesh, 18,432-point fine k- and q-mesh): 65 min on 60 vCPUs (Intel Xeon).", "Together these used 65 vCPU-hours."]}}